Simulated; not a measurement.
{"formula": "Mg2CdSe3", "space_group": "Cc", "property": "point defect", "of": {"defect": "F on Se's site", "site": ["Se", "4a", 0.3707, 0.0874, 0.1184]}, "method": {"name": "r²SCAN+rVV10 supercell at one k-point, searched from several starting structures in PBEsol, corrected for its size, and set against HSE06's band edges", "program": "VASP 6.6.1, with our DFT code for the band edges and the permittivity, and pydefect 0.10.1 for the correction"}, "notes": ["The remaining notes are on the crystal's structure and ground state.", "The gap in r²SCAN+rVV10 is typically 20 to 30% too narrow, by our tests."], "caution": "Some of these results are doubtful; see the notes after them.", "values": {"host_band_gap_eV": 2.88, "stable_charges": [1, -1], "further_charges_may_be_stable": true, "transition_levels": [{"charges": "+1/-1", "above_valence_band_eV": 2.09, "below_conduction_band_eV": 0.8}], "formation_energy_with_fermi_level_at_valence_band_top_eV": {"+1": -0.24, "-1": 3.94}, "formation_energy_with_fermi_level_in_mid_gap_eV": 1.21, "growth_for_these_energies": {"favours_the_defect": "most", "chemical_potentials_from_elements_at_0_K_eV": {"F": -5.06, "Se": -1.45}, "in_equilibrium_with": ["the phases into which the crystal would decompose, in its place", "elemental Cd", "solid CdSe from the Materials Project", "solid MgSe from the Materials Project", "solid MgF₂ from the Materials Project"]}}, "structure": {"cell": {"a": 7.327, "b": 12.691, "c": 7.33, "beta": 109.48}, "sites": [["Mg", "4a", 0, 0.0828, 0], ["Mg", "4a", 0.0017, 0.2488, 0.5], ["Cd", "4a", 0.0019, 0.415, 0.001], ["Se", "4a", 0.3707, 0.0874, 0.1184], ["Se", "4a", 0.373, 0.2552, 0.6287], ["Se", "4a", 0.385, 0.4168, 0.129]], "relaxed_in": "r²SCAN+rVV10", "starting_structure": "a calculated one from the Alexandria database"}, "ground_state": {"method": "r²SCAN+rVV10", "program": "our DFT code", "energy_above_hull_meV_per_atom": 17, "magnetic_order": "none"}, "notes_on_the_results": {"notes": ["Charges from +1 to −1 were calculated, in a supercell of 48 atoms whose images lie 11.2 Å apart. There, at one mean-value k-point, away from Γ, VASP relaxed 14 defect structures with PBEsol, and then, with r²SCAN+rVV10, the best at each charge that the defect held. A relaxation stops, often at its first step in the second functional, once it is predicted to gain under 4 meV more in the first or 8 meV in the second, and that gain is counted. One that runs out of steps may have up to 50 meV left. The size correction (after Kumagai and Oba) uses a static permittivity of 7.5. Of three sites it is on the one that is lowest at a charge of +1, by 0.23 and 0.25 eV in PBEsol. Its other charges were started only there, and on another site its levels may differ.", "Aligned by the mean electrostatic potential, HSE06's valence-band top lies 0.31 eV below r²SCAN+rVV10's, and its conduction-band bottom 0.13 eV above r²SCAN+rVV10's, whose gap is 2.44 eV with the supercell's settings. Unless it is said below, a deep level stays put while those edges move, so its depth changes by that edge's shift.", "The level (+1/−1) is where those two charges cross, but the charge 0 may be stable between them, since the search for a trapped electron found only one that has at most a quarter of its orbital on any one atom, and whose depth this method can't give. Such a carrier can still be a small polaron that one atom shares with its neighbours. By r²SCAN or r²SCAN+rVV10, with the self-interaction taken out, most that we examined had over two thirds of their orbital on seven atoms. The charge of −1 may not be stable at all, since the state at a charge of 0 may lie lower.", "At a charge of +1, it has 2 Mg at 1.92 Å, where Se had 2 Mg at 2.56 Å and 2 Cd at 2.64 Å (of which 2 Cd are now 3.81 Å away), and lies 0.8 Å off the site. At a charge of −1, it has 2 Mg at 1.89 Å, where Se had 2 Mg at 2.56 Å and 2 Cd at 2.64 Å (of which 2 Cd are now 3.23 to 3.29 Å away), and lies 1.4 Å off the site, and 2 Cd atoms have moved 0.7 Å towards the defect's site.", "These energies put the crystal 17 meV per atom above its competing phases of other formulas, which is within the functional's error, so it is taken as level with them, which narrows the chemical potentials' range or fixes them.", "These further numbers aren't settled. A state at a charge of 0 isn't counted, since a carrier might trap itself more deeply. If it is counted, then by r²SCAN+rVV10's own states, at +1, 0 and −1, the metastable (+1/0) lies 0.53 eV below the conduction-band bottom. At a charge of 0 the search for a trapped electron found one that is bound by 0.80 eV, but only 22% of it lies on its leading atom. The distortion that traps the electron costs 1.27 eV, so that its light would peak at 0.81 eV.", "F₂ is taken as no richer than at 1000 K and 1 bar, and all else is at 0 K. With the Fermi level less than 0.24 eV above the valence-band top its energy is below zero, so it would form until it had pushed the Fermi level back.", "Only the nearest neighbours are listed, so longer bonds may be left out. HSE06 often makes so wide a gap too narrow, by a few tenths of an eV or, in the widest, by over 2 eV, so levels may lie further from one edge or both than is given, and one just inside the true gap may be missed. The edges' error also passes into the formation energies of charged states, and of those with a shallow or localised carrier."], "on_the_method": {"known_error": "Twenty donors' levels were 0.15 eV from measured ones on average, but the seven deeper than 0.1 eV were 0.4 off and the worst 1.4; formation energies were 0.5 eV off for Schottky and Frenkel pairs, nearly all in halides, and a like calculation of neutral oxygen vacancies was 0.8 eV off."}}, "run_times": {"this_property": ["Our DFT code, r²SCAN single point, 2 runs (12 atoms): 19 s (36 k-points) and 56 s (5×5×5 k-mesh) on 4 vCPUs (Intel Xeon).", "Our DFT code, r²SCAN single point with band energies, 2 runs (12 atoms, 36 k-points): 28 s (bands at 13 k-points) and 73 s (bands at 78 k-points) on 4 vCPUs (Intel Xeon).", "Our DFT code, HSE06 single point with band energies (12 atoms, 36 k-points, bands at 1 k-point): 2.1 min on 16 vCPUs (AMD EPYC).", "Our DFT code, r²SCAN single point with band energies (12 atoms, 4×4×4 k-mesh, bands at 4 k-points): 20 s on 4 vCPUs (AMD EPYC).", "Our DFT code, r²SCAN DFPT Γ-point phonons, permittivity and Born charges with their ground state (12 atoms, 60 k-points, further k-points of its own for the field's response): 1.8 min on 16 vCPUs (AMD EPYC).", "pydefect, finite-size charge corrections, 17 runs: 2 to 3 s each on 4 vCPUs (AMD EPYC), summing to 39 s.", "Its runs, timed or not, include those on the perfect crystal, and any on an element, but not those behind its hull of competing phases."]}}